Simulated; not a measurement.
{"formula": "Ti2V4Si3C3", "space_group": "C2/c", "property": "optical response and colour of a metal", "method": {"name": "r²SCAN", "program": "dft", "known_error": "In our tests on 21 metals, its reflectance near 633 nm missed the measured one by 4 percentage points in the median, but by 19 to 28 in copper, TiN and AuAl₂, and in an earlier test by 38 in VN."}, "notes": ["The spectrum is that of independent particles, without local fields or spin–orbit coupling. The free electrons' damping isn't calculated, but taken as 0.1 eV. The transitions between bands are smeared by 0.1 eV, and their lifetimes, which would smooth peaks and dips, are left out.", "A reflectance is a flat surface's at normal incidence, and the colour is that of its mirror reflection in daylight. They and ε are means over polarisations. The film is free-standing and has that mean ε, and the sunlight is AM1.5G. The sphere is far smaller than the wavelength, and a value for a range is a mean over photon energy. The dip is the lowest clear local minimum from 390 to 750 nm, and its place is only rough.", "The lowest plasmon is taken as the first energy at which ε₁ rises through zero with an ε₂ under 2, or under 5 if that zero is sharp. The strongest peak of energy loss can lie far higher. Over 8 eV ε₁ often grazes zero, so the plasmon can be many eV wide, and another zero could have counted. Its energy hasn't been tested against measurement."], "structure": {"cell": {"a": 8.852, "b": 5.118, "c": 12.696, "beta": 103.56}, "sites": [["Ti", "8f", 0.0485, 0.0824, 0.8988], ["V", "8f", 0.1129, 0.4144, 0.0883], ["V", "8f", 0.2216, 0.4176, 0.4116], ["Si", "4e", 0, 0.5395, 0.25], ["Si", "8f", 0.188, 0.1041, 0.2502], ["C", "4c", 0.25, 0.25, 0], ["C", "8f", 0.0838, 0.2514, 0.5]], "relaxed_in": "r²SCAN", "starting_structure": "a calculated one from the Open Quantum Materials Database"}, "values": {"unscreened_plasma_energy_of_free_electrons_eV": 3.27, "least_unscreened_plasma_energy_over_polarisations_eV": 1.84, "polarisation_of_plasmon_and_onset": "in the direction in which the crystal conducts best", "lowest_plasmon_eV": 21.11, "interband_onset_eV": null, "reflectance_percent": {"450 nm": 42, "550 nm": 48, "633 nm": 47, "650 nm": 47}, "permittivity_at_633_nm": {"ε1": 5.3, "ε2": 17}, "dip_in_reflectance": {"wavelength_nm": 420, "reflectance_percent": 41}, "interband_ε2": {"0.5 eV": 73, "0.75 eV": 44, "1 eV": 34, "1.25 eV": 25, "1.5 eV": 18, "2 eV": 17, "3 eV": 13, "5 eV": 14}, "colour_CIELAB": {"L*": 74, "a*": -2, "b*": 5, "C*": 6}, "sunlight_absorbed_by_an_opaque_piece_percent": 46, "daylight_through_a_10_nm_film_percent": 26, "width_of_hyperbolic_range_eV": 0.0, "absorption_of_a_small_sphere_in_water_um2_per_um3": {"400 to 700 nm": 13, "700 to 1350 nm": 6.5}, "mean_interband_ε2_from_800_to_2500_nm": 36}, "ground_state": {"method": "r²SCAN", "program": "dft", "energy_above_hull_meV_per_atom": 56, "magnetic_order": "none"}, "notes_on_the_results": {"notes": ["The free electrons' plasma energy is 3.27 eV (3.9 along a, 3.7 along b and 1.8 perpendicular to the ab plane). The plasmon is given for light polarised in the direction in which the crystal conducts best. That polarisation's ε₁ first rises through zero at 1.56 eV, but with an ε₂ of 16 that is too damped to count as a plasmon. The lowest zero that is sharp, or has little loss, is the plasmon at 21.11 eV.", "Up to 8 eV, the mean ε₂ of the transitions between bands has a local peak of 17 at 3.4 eV. For light polarised in the direction in which the crystal conducts best, the ε₂ of the transitions between bands is already over 1 at 0.3 eV, the lowest energy that is looked at, so no onset is given. A clear window, in which it stays under 1 just above the plasmon, is looked for only where the plasmon lies under 5 eV.", "At 633 nm, depending on the polarisation, the reflectance runs from 45 to 50%, a contrast of 5 points.", "The absorption of a small sphere of it in water has no strong, clear peak between 0.5 and 5 eV, but rises to 35 μm² per μm³ by 5 eV. The sphere's plasmon needs ε₁ near −3.5 and a small ε₂.", "From 5.05 eV to 5.69 eV, ε₁ is negative for one polarisation and positive for another, and that is the widest of several such stretches. But to count as hyperbolic it has to be larger in size than ε₂ in both, and no such range is 0.05 eV wide. Within that stretch it comes nearest at 5.35 eV, where ε is −1.7 + 14i along b and 1.7 + 15i at 6° from c."]}, "run_times": {"this_property": ["r²SCAN single point with independent-particle optics (24 atoms, 243 k-points, 253 bands, k·p interpolation between the k-points): 2.2 min on 16 vCPUs (AMD EPYC)."]}}